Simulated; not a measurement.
{"formula": "Rb3PbCl5", "space_group": "Pnma", "property": "electric field gradients and quadrupole couplings", "method": {"name": "r²SCAN+rVV10", "program": "dft", "known_error": "In our tests on 74 crystals, 83 quadrupole couplings of various elements lay typically 10% from the measured ones, and within 25% four times in five, though small ones can be far off."}, "notes": ["The gradients are for atoms at rest. Vzz is the tensor's principal value of largest size. A coupling is the size of eQVzz/h, for the isotope's tabulated quadrupole moment Q (Stone, IAEA, INDC(NDS)-0833, 2021). A site's number counts its element's sites in the structure's order.", "Spin–orbit coupling is left out, which can move the gradients at and beside Pb. In our tests it moved some heavy elements' by next to nothing, and Bi's in Bi₂Se₃ by over half.", "We haven't compared a gradient at Pb with measurement, so the known error doesn't cover it.", "The remaining notes are on the crystal's structure and ground state.", "Without spin–orbit coupling, the gap in r²SCAN+rVV10 of a halide of Tl or Pb is typically about 10% too narrow.", "With spin–orbit coupling a gap in r²SCAN+rVV10 is usually too narrow, so it needn't be nearer the real one than the gap without."], "caution": "Some of these results are doubtful; see the notes after them.", "structure": {"cell": {"a": 8.517, "b": 15.721, "c": 8.269}, "sites": [["Rb", "4c", 0.0817, 0.25, 0.1392], ["Rb", "8d", 0.2397, 0.0466, 0.4695], ["Pb", "4c", 0.425, 0.25, 0.8552], ["Cl", "4c", 0.2256, 0.25, 0.521], ["Cl", "8d", 0.0549, 0.1152, 0.8228], ["Cl", "8d", 0.1089, 0.6238, 0.6301]], "relaxed_in": "r²SCAN+rVV10", "starting_structure": "a measured one from the Crystallography Open Database"}, "values": {"sites": {"Rb1": {"Vzz_1e21_V_per_m2": 0.41, "asymmetry": 0.61, "isotope": "87Rb", "quadrupole_coupling_size_MHz": 1.33, "highest_NQR_line_MHz": 0.703}, "Rb2": {"Vzz_1e21_V_per_m2": 3.18, "asymmetry": 0.98, "isotope": "87Rb", "quadrupole_coupling_size_MHz": 10.3, "highest_NQR_line_MHz": 5.89}, "Pb": {"Vzz_1e21_V_per_m2": 4.86, "asymmetry": 0.8}, "Cl1": {"Vzz_1e21_V_per_m2": 7.09, "asymmetry": 0.5, "Vzz_axis": "towards a neighbouring Pb", "isotope": "35Cl", "quadrupole_coupling_size_MHz": 14.0, "highest_NQR_line_MHz": 7.28}, "Cl2": {"Vzz_1e21_V_per_m2": 5.86, "asymmetry": 0.23, "Vzz_axis": "towards a neighbouring Pb", "isotope": "35Cl", "quadrupole_coupling_size_MHz": 11.6, "highest_NQR_line_MHz": 5.84}, "Cl3": {"Vzz_1e21_V_per_m2": 3.89, "asymmetry": 0.29, "Vzz_axis": "towards a neighbouring Pb", "isotope": "35Cl", "quadrupole_coupling_size_MHz": 7.68, "highest_NQR_line_MHz": 3.89}}}, "ground_state": {"method": "r²SCAN+rVV10", "program": "dft", "energy_above_hull_meV_per_atom": 0, "magnetic_order": "none"}, "notes_on_the_results": {"notes": ["By Löwdin's projections, Cl1's p orbital along the axis of Vzz holds 1.77 electrons, and the two across it 1.92 each on average; Cl2's p orbital along the axis of Vzz holds 1.79 electrons, and the two across it 1.93 each on average; Cl3's p orbital along the axis of Vzz holds 1.85 electrons, and the two across it 1.94 each on average. These counts move charge from anions to cations, so they compare only between sites with like neighbours, and to about 0.03 electron. In our tests an imbalance of under 0.2 electron followed the gradient poorly.", "Where the asymmetry is near 1, Vzz's sign and axis say little.", "The remaining notes are on the crystal's structure and ground state.", "The ground state's band edges weren't searched for again with spin–orbit coupling, so its gap with that may be too wide."]}, "run_times": {"this_property": ["r²SCAN+rVV10 single point with electric field gradients (36 atoms, 48 k-points): 26 s on 16 vCPUs (AMD EPYC).", "r²SCAN+rVV10 single point (36 atoms, 48 k-points): 37 s on 16 vCPUs (AMD EPYC).", "Together these used 17 vCPU-minutes."]}}